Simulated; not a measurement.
{"formula": "SrMn2S4", "space_group": "Fdd2", "property": "lattice thermal conductivity", "of": {"temperature_K": 300}, "method": {"name": "the phonons' Boltzmann equation with three-phonon, four-phonon and isotope scattering but none by spins, and wave-like tunnelling between branches, on forces from r²SCAN", "program": "The DFT code, phono3py 4.13 and FourPhonon 1.3, with our own scripts for the force constants", "known_error": "In our test of r²SCAN near 300 K on 44 crystals that are bonded in three dimensions, it lay typically 13% above single crystals' measured values and 50% above polycrystals', and one in ten was off by a factor of 2. None of those was a metal or a magnet, or held hydrogen."}, "notes": ["The crystal is taken as perfectly ordered, and any mixing of its elements on one kind of site, as in a solid solution, would usually lower the conductivity, and greatly if their masses differ widely.", "The conductivity is a mean over directions, for the perfect lattice as it is at 0 K, whether or not that survives to this temperature.", "The forces are those of the antiferromagnetic state that was calculated, at 0 K. Heat that the spins carry is left out, and so is their scattering of phonons. That scattering would lower the lattice's part, above all where the spins are disordered. In our test at 300 K, MnF₂, MnO and MnTe, and NiO and Fe₂O₃ with a U, came out at 0.7 to 1.4 times their measured conductivities, but Cr₂O₃ at 3.4 times.", "The strongest bonds set the cubic forces' share, which says little of a loosely held atom.", "The carriers' medians are weighted by the heat that each mode carries, and that of the free path needn't be the product of the other two. These medians follow whichever modes still carry the heat, so more scattering can raise them.", "Branches are counted from the lowest at each wavevector.", "The phonons' mesh has 700 wavevectors, and a listed mode's share of the heat is that of all its equivalent wavevectors together. The modes nearest Γ also stand for the longer waves that the mesh misses, so their shares, and those of the lowest frequencies, depend on the mesh.", "Tunnelling between branches is in the conductivity, and is left out of the shares of the heat and of the medians.", "An element's sites are numbered in the order in which the structure lists them.", "The heat capacity and the diffusivity too are the vibrations' alone.", "Wavevectors q are in the reciprocal axes of the conventional cell.", "The remaining notes are on the crystal's structure and ground state.", "r²SCAN can choose the wrong magnetic order, or give one to a crystal that really has none."], "caution": "Some of these results are doubtful; see the notes after them.", "values": {"conductivity_W_per_m_K": 2.4, "conductivity_by_axis_W_per_m_K": {"a": 3.0, "b": 2.0, "c": 2.2}, "isotopically_pure_conductivity_W_per_m_K": 2.4, "conductivity_in_100_nm_grains_W_per_m_K": 1.7, "conductivity_by_axis_within_one_100_nm_grain_W_per_m_K": {"a": 2.1, "b": 1.3, "c": 1.6}, "frequency_below_which_heat_is_carried_in_100_nm_grains_cm-1": {"50%": 48, "90%": 136}, "percent_of_heat_by_the_lowest_three_branches_in_100_nm_grains": 67, "lattice_thermal_diffusivity_mm2_per_s": 1.4, "isochoric_heat_capacity_MJ_per_m3_K": 1.72, "heat_carriers": {"median_free_path_nm": 35, "median_speed_km_per_s": 2.2, "median_lifetime_ps": 14, "percent_of_heat_capacity_that_carries_half_the_heat": 0.67}, "frequency_below_which_heat_is_carried_cm-1": {"50%": 39, "90%": 111}, "percent_of_heat_by_frequency_cm-1": {"0 to 20": 17, "20 to 40": 35, "40 to 60": 24, "60 to 80": 7, "80 to 100": 5, "100 to 120": 4, "120 to 140": 2, "140 to 160": 2, "over 160": 4}, "percent_of_heat_by_branch": {"1": 25, "2": 29, "3": 24, "4": 3, "5": 2, "6": 2, "7 to 42": 16}, "modes_that_carry_the_most_heat": [{"branch": 3, "at": "q = (1/5, 0, 0)", "equivalent_wavevectors": 2, "frequency_cm-1": 27, "speed_km_per_s": 4.4, "lifetime_ps": 48, "percent_of_heat": 3.2}, {"branch": 3, "at": "q = (0, 1/5, 0)", "equivalent_wavevectors": 2, "frequency_cm-1": 22, "speed_km_per_s": 4.5, "lifetime_ps": 56, "percent_of_heat": 2.8}, {"branch": 3, "at": "q = (1/5, 1/5, 0)", "equivalent_wavevectors": 4, "frequency_cm-1": 37, "speed_km_per_s": 4.6, "lifetime_ps": 23, "percent_of_heat": 2.6}, {"branch": 3, "at": "q = (1/5, 1/5, 1/7)", "equivalent_wavevectors": 8, "frequency_cm-1": 45, "speed_km_per_s": 4.1, "lifetime_ps": 16, "percent_of_heat": 2.6}, {"branch": 2, "at": "q = (0, 1/5, 1/7)", "equivalent_wavevectors": 4, "frequency_cm-1": 20, "speed_km_per_s": 2.5, "lifetime_ps": 59, "percent_of_heat": 2.1}, {"branch": 3, "at": "q = (1/5, 0, 1/7)", "equivalent_wavevectors": 4, "frequency_cm-1": 39, "speed_km_per_s": 4.2, "lifetime_ps": 20, "percent_of_heat": 2.0}, {"branch": 1, "at": "q = (1/5, 0, 0)", "equivalent_wavevectors": 2, "frequency_cm-1": 15, "speed_km_per_s": 2.4, "lifetime_ps": 88, "percent_of_heat": 1.8}, {"branch": 2, "at": "q = (0, 0, 1/7)", "equivalent_wavevectors": 2, "frequency_cm-1": 15, "speed_km_per_s": 2.5, "lifetime_ps": 85, "percent_of_heat": 1.8}], "heat_capacity_weighted_anharmonic_linewidth_percent_of_frequency": 2.0, "cubic_forces_at_classical_thermal_displacements_percent_of_harmonic": 21, "four_phonon_percent_of_heat_carrying_phonons_scattering": 8, "tunnelling_percent_of_conductivity": 8}, "structure": {"cell": {"a": 11.177, "b": 14.021, "c": 7.877}, "sites": [["Sr", "8a", 0, 0, 0], ["Mn", "16b", 0.0977, 0.0984, 0.5883], ["S", "16b", 0.0503, 0.1249, 0.305], ["S", "16b", 0.111, 0.4172, 0.1168]], "relaxed_in": "r²SCAN", "starting_structure": "a calculated one from the Alexandria database"}, "ground_state": {"method": "r²SCAN", "program": "dft", "energy_above_hull_meV_per_atom": 40, "magnetic_order": "antiferromagnetic"}, "notes_on_the_results": {"notes": ["The force constants were fitted to the forces in 100 randomly displaced supercells, without the long-range forces of Born charges, which couldn't be calculated.", "The conductivity would be 9% higher without four-phonon scattering, and 1% higher in the relaxation-time approximation.", "Our own correction for the longest sound waves, which phono3py's mesh samples poorly, gives 13% of the conductivity.", "The grains' walls are taken to scatter every phonon. The conductivity in grains includes 0.20 W/(m K) of tunnelling, which was calculated again with the walls' scattering added to the modes' widths. The values by axis within one grain include tunnelling.", "Tunnelling isn't calculated again for the mean values without four-phonon scattering and with one isotope of each element, but is held at 0.20 W/(m K).", "By the fitted force constants, the lowest optical mode at Γ is 61 cm⁻¹, with 47% of its kinetic energy on S (30% on S1 and 17% on S2), 28% on Mn and 25% on Sr; and the lowest mode of the waves that double the cell, at q = (1/2, 1/2, 1/2), is 43 cm⁻¹, with 49% of its kinetic energy on S (28% on S1 and 21% on S2), 37% on Mn and 14% on Sr. A mode can be low because its atoms are heavy, so these shares needn't show which atom is held most loosely.", "A separate calculation of its harmonic spectrum, by frozen waves, found no imaginary mode at its own wavevectors.", "The remaining notes are on the crystal's structure and ground state.", "Without a U, the gap in r²SCAN of a compound with moments on an open d shell can be several times too narrow."]}, "run_times": {"this_property": ["Drawing of randomly displaced supercells: 1 s on 4 vCPUs (Intel Xeon).", "r²SCAN single point, 104 runs (spin-polarised): from 11 s (42 atoms, 6 k-points) to 75 s (70 atoms, 4 k-points) on 16 vCPUs, summing to 43 min.", "PBEsol+U single point, 4 runs (14 atoms, spin-polarised): from 38 s (3×3×3 k-mesh, light settings) to 56 s (32 k-points) on 4 vCPUs (Intel Xeon), summing to 3.1 min.", "PBEsol+U single point, 2 runs (14 atoms, spin-polarised): 24 s (6×6×6 k-mesh) and 38 s (7×7×7 k-mesh) on 16 vCPUs (AMD EPYC).", "PBEsol+U search for the lowest filling of the orbitals, 2 runs (14 atoms, spin-polarised, light settings): 12 s (16 k-points) and 31 s (12 k-points) on 4 vCPUs.", "PBEsol+U relaxation (14 atoms, 75 k-points, spin-polarised, 5 steps): 21 s on 16 vCPUs (AMD EPYC).", "PBEsol+U single point with band energies, 2 runs (14 atoms, 7×7×7 k-mesh, spin-polarised): 35 s (bands at 13 k-points) and 51 s (bands at 219 k-points) on 16 vCPUs (AMD EPYC).", "phono3py and FourPhonon, phonon Boltzmann transport with three-phonon scattering and randomly sampled four-phonon processes, after a fit of force constants to given forces (14 atoms, 700 three-phonon q-points): 5.1 min on 16 vCPUs (Intel Xeon).", "Together these used 14 vCPU-hours."]}}